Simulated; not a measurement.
{"formula": "C19H11NO2", "space_group": "Pc", "property": "refractive index and optical absorption", "method": {"name": "r²SCAN+rVV10 by independent particles, moved to HSE06's gap, without excitons, local fields, phonons or spin–orbit coupling", "program": "dft", "known_error": "In our tests on three crystals of molecules or rare-gas atoms the refractive index was 6 to 9% too high, partly because their relaxed cells are denser than the measured ones."}, "notes": ["Local fields, which are strong in a molecule or a molecular ion, would lower the index most along its bonds, and can halve the birefringence, though they hardly changed a carbonate's.", "The onsets rest on HSE06's gap, which is too narrow in such crystals, and leave out excitons, which lower a real edge and so take back much of that error, or reverse it. In our two tests, that gap lay 0.3 and 0.4 eV above the measured edge of absorption.", "Coordinates of k are in the reciprocal axes of the conventional cell."], "caution": "The crystal's structure or ground state is in some doubt; see the notes after the results.", "structure": {"cell": {"a": 5.772, "b": 3.737, "c": 29.77, "beta": 94.27}, "sites": [["C", "2a", 0, -0.0194, 0], ["C", "2a", 0.0388, 0.4003, 0.8009], ["C", "2a", 0.0741, 0.4096, 0.213], ["C", "2a", 0.2409, 0.4361, 0.2875], ["C", "2a", 0.2622, 0.3364, 0.243], ["C", "2a", 0.4715, 0.1837, 0.9336], ["C", "2a", 0.5093, 0.063, 0.8906], ["C", "2a", 0.5574, 0.458, 0.5904], ["C", "2a", 0.6528, 0.1384, 0.966], ["C", "2a", 0.7201, 0.0961, 0.3811], ["C", "2a", 0.7234, 0.3964, 0.6845], ["C", "2a", 0.7776, 0.3938, 0.1045], ["C", "2a", 0.8434, 0.4508, 0.1515], ["C", "2a", 0.8519, 0.3277, 0.7702], ["C", "2a", 0.8663, -0.0232, 0.9579], ["C", "2a", 0.8646, 0.143, 0.0302], ["C", "2a", 0.8696, 0.4226, 0.7251], ["C", "2a", 0.8994, 0.1419, 0.4141], ["C", "2a", 0.9152, 0.2164, 0.0764], ["H", "2a", 0.028, 0.3266, 0.8359], ["H", "2a", 0.0611, 0.2671, 0.4063], ["H", "2a", 0.0825, 0.1191, 0.0901], ["H", "2a", 0.1726, 0.1215, 0.5085], ["H", "2a", 0.3103, 0.3083, 0.9416], ["H", "2a", 0.3838, 0.3854, 0.3124], ["H", "2a", 0.4168, 0.207, 0.2324], ["H", "2a", 0.3727, 0.0923, 0.8639], ["H", "2a", 0.5512, 0.2839, 0.6795], ["H", "2a", 0.6968, 0.1987, 0.7808], ["H", "2a", 0.7429, 0.1885, 0.3472], ["O", "2a", 0.0579, 0.3318, 0.1681], ["O", "2a", 0.6518, 0.2407, 0.0098], ["N", "2a", 0.3797, 0.3208, 0.582]], "relaxed_in": "r²SCAN+rVV10", "starting_structure": "a measured one from the Crystallography Open Database"}, "values": {"refractive_index_at_long_wavelengths": 2.14, "electronic_permittivity": 4.59, "refractive_index_at_589_nm": 3.21, "refractive_index_at_589_nm_by_polarisation": {"perpendicular to the bc plane": 2.04, "along b": 2.37, "along c": 4.59}, "birefringence_at_long_wavelengths": 0.881, "birefringence_at_589_nm": 2.549, "abbe_number": null, "onset_of_direct_absorption_at_1_per_μm_eV": 2.12, "onset_above_band_gap_eV": 0.0, "onset_of_direct_absorption_at_10_per_μm_eV": 2.16, "direct_absorption_at_589_nm_per_μm": 0, "efficiency_of_an_ideal_solar_cell_0.5_μm_thick_by_direct_absorption_percent": 19.8}, "ground_state": {"method": "r²SCAN+rVV10", "program": "dft", "energy_above_hull_meV_per_atom": 266, "magnetic_order": "none"}, "notes_on_the_results": {"notes": ["Every transition is moved up by 0.49 eV, which makes the least direct gap 2.12 eV, as in HSE06. That is also its band gap.", "The transition across r²SCAN+rVV10's least direct gap, at the zone-boundary point k = (0.5, 0, 0), is weak: its Kane energy 2|p|²/m is 0.86 eV, as a mean over polarisations. Several states lie at each end, and the Kane energy is summed over those at one end. The first transition at that point whose mean Kane energy is 1 eV or more lies 0.06 eV higher. But absorption is strong just above that gap, so the transition across the least direct gap doesn't describe the edge.", "Some polarisation reaches 1 per μm at 2.12 eV, and each has done so by 3.16 eV. But they don't all reach it at once until 3.50 eV.", "Up to 9 eV, the mean ε₂, smoothed by 0.1 eV, has 6 peaks, of which the lowest in energy and the most prominent are 7.1 at 2.3 eV, 6.4 at 2.8 eV, 4.0 at 5.8 eV and 2.1 at 8.5 eV.", "The mean index doesn't rise from 656 nm to 486, where it is 2.61 and 2.18, so it has no Abbe number.", "Sunlight (AM1.5G) offers 12.0 mA/cm² above the band gap of 2.12 eV, of which a film 500 nm thick on a mirror, with no reflection at its front, absorbs 11.8. With only the radiative loss of a perfect absorber with that gap, a film's efficiency would be 19.8%.", "The remaining notes are on the crystal's structure and ground state.", "Its volume ends 7% smaller than in the measured structure from which it began. The calculation leaves out thermal and zero-point expansion.", "In our tests on crystals of molecules, so narrow a gap in r²SCAN+rVV10 was typically 25 to 40% narrower than HSE06's, which may itself be too narrow."]}, "run_times": {"this_property": ["HSE06 single point with band energies (66 atoms, 24 k-points, bands at 4 k-points): 57 s on 32 vCPUs (Intel Xeon).", "r²SCAN+rVV10 single point with independent-particle optics (66 atoms, 32 k-points, 261 bands, k·p interpolation between the k-points): 91 s on 16 vCPUs (Intel Xeon).", "r²SCAN+rVV10 single point with independent-particle optics (66 atoms, 32 k-points, 1 k-point for the optics, 85 empty bands): 58 s on 16 vCPUs (Intel Xeon).", "Together these used 70 vCPU-minutes."]}}